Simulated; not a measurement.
{"formula": "LiCrP2Se6", "space_group": "C2", "property": "one free layer's structure and bands, and the energy to peel it off the crystal", "method": {"name": "r²SCAN+rVV10, with HSE06 for the gap that is marked so", "program": "dft", "known_error": "Layers with moments or a Hubbard U are all but untested against measurement, and in our tests of r²SCAN+rVV10 on others its exfoliation energies lay within the wide scatter of measurements for three crystals and 35% under the one measurement for a fourth, the gaps of 11 monolayers were on average a fifth narrower than tunnelling spectra give on a substrate (which itself narrows them), and the ionisation energies of three dichalcogenides were within 0.15 eV of the usual values on a substrate, so that with the narrow gaps their affinities came out 0.4 to 0.6 eV too large, while wide-gap BN's ionisation energy was 1.5 eV too small. Those tests were all without HSE06."}, "notes": ["The layer's values leave out spin–orbit coupling.", "The free layer keeps the order of spins that it has within the crystal, and no other was tried.", "The shortest contact between the crystal's layers is Se–Se.", "The layer was relaxed with about 14 Å of vacuum between its images, keeping its symmetry, and wasn't tested for distortions or unstable vibrations. Its cell is converged to about 0.3% by its stress, with any steps made between relaxations in fixed cells.", "The space group and the ground state are the bulk crystal's, as are the sizes of the errors in the later notes, though their warnings about the method hold for the layer too.", "The remaining notes are on the crystal's structure and ground state.", "Without a U, the gap in r²SCAN+rVV10 of a compound with moments on an open d shell can be several times too narrow.", "r²SCAN+rVV10 can choose the wrong magnetic order, or give one to a crystal that really has none."], "caution": "Some of these results are doubtful; see the notes after them.", "structure": {"free_layer": {"layer_group_in_its_standard_setting": "p312", "cell": {"a": 6.251, "b": 6.251, "gamma": 120.0}, "columns": ["element", "x", "y", "height_Å", "moment_within_its_sphere_μB"], "atoms": [["Li", 0.0, 0.0, 0.0, 0.0], ["Cr", 0.6667, 0.3333, 0.0, 2.89], ["P", 0.3333, 0.6667, -1.092, 0.01], ["P", 0.3333, 0.6667, 1.092, 0.01], ["Se", 0.3585, 0.0185, -1.664, -0.02], ["Se", 0.6599, 0.6415, -1.664, -0.02], ["Se", 0.9815, 0.3401, -1.664, -0.02], ["Se", 0.3585, 0.3401, 1.664, -0.02], ["Se", 0.6599, 0.0185, 1.664, -0.02], ["Se", 0.9815, 0.6415, 1.664, -0.02]], "relaxed_in": "r²SCAN+rVV10"}, "bulk_crystal": {"cell": {"a": 6.25, "b": 10.829, "c": 7.012, "beta": 106.65}, "sites": [["Li", "2a", 0, 0, 0], ["Cr", "2a", 0, 0.6658, 0], ["P", "4c", 0.0526, 0.3328, 0.1627], ["Se", "4c", 0.2306, 0.5087, 0.2487], ["Se", "4c", 0.2325, 0.669, 0.7534], ["Se", "4c", 0.2395, 0.8204, 0.2468]], "relaxed_in": "r²SCAN+rVV10", "starting_structure": "a calculated one, made by putting other elements into a structure from the Materials Project or the Crystallography Open Database and relaxing it with the learned potential PET-OMat"}}, "values": {"exfoliation_energy_meV_per_Å2": 16.1, "exfoliation_energy_meV_per_atom": 55, "layer_band_gap_eV": 1.68, "layer_gap_is_direct": true, "layer_valence_top_at": "K", "layer_conduction_bottom_at": "K", "layer_band_gap_hse06_eV": 2.38, "layer_ionisation_energy_eV": 6.07, "layer_electron_affinity_eV": 4.4, "layer_magnetic_order": "ferromagnetic", "layer_net_moment_μB_per_formula_unit": 3.0, "layer_thickness_between_outermost_nuclei_Å": 3.33, "layer_strain_when_freed_percent": 0.0, "layer_spacing_in_the_crystal_Å": 6.72, "shortest_contact_between_layers_Å": 3.89}, "ground_state": {"method": "r²SCAN+rVV10", "program": "dft", "energy_above_hull_meV_per_atom": 0, "magnetic_order": "ferromagnetic", "kind_of_order_is_decided_in_this_method": false}, "notes_on_the_results": {"notes": ["Where the edges lie is less sure than the gap, since other valleys may come close.", "In HSE06, by the DFT code, at the same positions and without spin–orbit coupling, the layer's gap is 2.38 eV. The crystal's gap in HSE06 is 2.10 eV.", "The remaining notes are on the crystal's structure and ground state.", "The magnetic order is undecided, since the lowest states are too close to rank with confidence.", "The gap depends on the order: in r²SCAN+rVV10 and on the same k-points, another state, with opposed spins and no net moment, has a gap that is 0.20 eV wider."]}, "run_times": {"this_property": ["r²SCAN+rVV10 single point, 7 runs (10 atoms, spin-polarised): from 17 s (4×4×4 k-mesh) to 41 s (16 k-points, cell with vacuum) on 4 vCPUs (Intel Xeon), summing to 3.9 min.", "r²SCAN+rVV10 single point, 2 runs (10 atoms, 4×4×4 k-mesh, spin-polarised): 7 to 22 s each on 16 vCPUs.", "r²SCAN+rVV10 relaxation in a fixed cell, 2 runs (10 atoms, 16 k-points, spin-polarised, cell with vacuum): 9 s (5 steps) and 15 s (4 steps) on 16 vCPUs.", "r²SCAN+rVV10 single point with band energies, 2 runs (10 atoms, 16 k-points, spin-polarised, cell with vacuum): 17 s (bands at 18 k-points) and 20 s (bands at 14 k-points) on 16 vCPUs (Intel Xeon).", "HSE06 single point with band energies, 2 runs (10 atoms, spin-polarised): 56 s (36 k-points, bands at 5 k-points) and 2.0 min (12 k-points, bands at 3 k-points, cell with vacuum) on 16 vCPUs (Intel Xeon).", "Together these used 87 vCPU-minutes."]}}